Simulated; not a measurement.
{"formula": "Sc5RuAl2", "space_group": "Pbam", "property": "Mössbauer parameters", "of": {"nucleus": "99Ru"}, "method": {"name": "r²SCAN", "program": "dft", "known_error": "In our tests its isomer shifts missed 11 measured ones by 0.06 mm/s on average, of a range of 1.9."}, "notes": ["The parameters are for atoms at rest. Velocities are for the γ ray of 89.4 keV. The coupling is eQVzz, for the excited level's tabulated quadrupole moment Q of +231 mb (Stone, IAEA, INDC(NDS)-0833, 2021).", "The isomer shift is against Ru metal, from the density at the nucleus by a straight line that is fitted to the measured shifts of 11 sites. Four of those are complex ions, which we calculated in salts of our own choice. We haven't compared this nucleus's calculated couplings with measured ones."], "values": {"sites": {"Ru": {"isomer_shift_mm_per_s": 0.17, "quadrupole_coupling_mm_per_s": -0.71, "Vzz_1e21_V_per_m2": -9.2, "asymmetry": 0.77, "Vzz_axis": "at 82° to its shortest bond (to Sc)"}}}, "structure": {"cell": {"a": 6.031, "b": 11.475, "c": 4.639}, "sites": [["Sc", "2a", 0, 0, 0], ["Sc", "4g", 0.1168, 0.2789, 0], ["Sc", "4h", 0.1642, 0.6045, 0.5], ["Ru", "2c", 0, 0.5, 0], ["Al", "4h", 0.1443, 0.8599, 0.5]], "relaxed_in": "r²SCAN", "starting_structure": "a calculated one from the Alexandria database"}, "ground_state": {"method": "r²SCAN", "program": "dft", "energy_above_hull_meV_per_atom": 37, "magnetic_order": "none"}, "notes_on_the_results": {"notes": ["By Löwdin's projections, Ru's d orbitals hold 7.57 electrons, and dxy + dx²−y² − (dxz + dyz)/2 − dz² is 0.00, with z along the axis of Vzz. These counts move charge from anions to cations, so they compare only between sites with like neighbours, and to about 0.03 electron. A positive imbalance makes Vzz more positive, but uneven p orbitals, which aren't counted, often outweigh it."]}, "run_times": {"this_property": ["r²SCAN single point with electric field gradients, 2 runs (16 atoms): 12 s (288 k-points) and 19 s (560 k-points) on 16 vCPUs (AMD EPYC).", "r²SCAN single point (16 atoms, 288 k-points): 19 s on 16 vCPUs (Intel Xeon).", "Together these used 13 vCPU-minutes."]}}